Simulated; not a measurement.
{"material": "amorphous SiO₂/largely crystalline HfO₂ with an oxide layer of 75% Ba and 25% Rb", "family": "dipole layers between amorphous silica and largely crystalline hafnia", "design": {"dopant": "Ba", "codopant": "Rb", "share": 25}, "added_cations_1e14_per_cm2": {"Ba": 5.44, "Rb": 1.81}, "method": "Learned potentials made this structure. NEP89 quenched the two films, and PET-MAD relaxed them, and then, with every mass set to 25 u, melted the middle of the stack at 5000 K, held it at 3200 K for 4.5 ps, cooled it to 1400 K in 9 ps and then to 100 K, and relaxed it. r²SCAN at 500 eV (PAW, Γ point, dipole correction) then relaxed it for up to 12 steps, towards 0.12 eV/Å. Atoms tagged 0 stayed where the potentials put them, and those tagged 2 moved as one body. The undoped stacks' and crystalline oxides' values were calculated beforehand in the DFT code, with the same PAW files. A threshold shift is the vacuum step of a blank, which is the same stack with a layer of HfO₂, less this stack's.", "check_against_measurements": "This method missed its check: for six elements, differences between mean shifts were 0.32 V off, where 0.25 was allowed and predicting no change gives 0.44. That supports a large change's direction, and not its size. The other quantities are unchecked. No measured shift was compared for Ba. No measured shift was compared for Rb.", "limits": "There is no silicon channel, gate metal or fixed charge, and the layer was put at the interface by hand. The potentials have no explicit long-range electrostatics. PET-MAD's energies favour large dipoles more than r²SCAN's do, so it probably exaggerates differences between layers. The slab's free faces can set its gap. The melt's height is fixed by an assumed volume for each oxide, which the added thickness mostly repeats.", "note": "This is one small glass. Its step scatters from glass to glass by 0.6 to 1.2 V, depending on the layer, so only the mean of many is a prediction. A state's shares are as the DFT code divides it among the atoms, and another division would give other shares.", "zero_of_the_shifts": "The blank only adds HfO₂ to HfO₂, which should shift nothing, yet its vacuum step lies 0.26 ± 0.05 V from that of the stack with no layer, for an unknown cause. So the zero of these shifts is unsure by about that much, and those from the blank were mostly more negative than the measured ones.", "threshold_shift_of_all_cells_V": {"mean": -1.419, "standard_error": 0.091, "cells": 123, "mean_from_the_stack_with_no_layer": -1.155}, "r2SCAN": {"vacuum_step_hafnia_less_silica_eV": 0.847, "slab_gap_eV": 3.086, "highest_filled_state_shares": {"Si": 0.0, "O": 0.95, "Hf": 0.05, "Ba": 0.0, "Rb": 0.0}, "lowest_empty_state_shares": {"Si": 0.18, "O": 0.66, "Hf": 0.01, "Ba": 0.11, "Rb": 0.04}, "threshold_shift_V": -2.822, "largest_force_left_eV_per_angstrom": 0.074, "dopants": {"Ba": {"effective_coordination_number": 5.67, "oxygen_bond_angstrom": 2.685, "share_of_its_oxygens_on_Si": 0.62, "share_of_its_oxygens_on_Hf": 0.46}, "Rb": {"effective_coordination_number": 5.66, "oxygen_bond_angstrom": 2.871, "share_of_its_oxygens_on_Si": 0.69, "share_of_its_oxygens_on_Hf": 0.38}}, "Si_O_Si_bridges": 43, "oxygens_on_one_Si": 10, "O_O_bonds": 0}, "structure_from_the_learned_potentials": {"cell_angstrom": [10.5, 10.5, 30.0], "elements": "Si Si O O O Si O Si Si O O Si O O Si O O O O O O Si O O Si Si Si Si O O O Si O O O O Si O Si O O O O O Si O O O Si O O Si O Si O O Si O O O Si O Si O O O O O Si O Si O O O O Hf O Hf O Hf O O Hf O Hf Hf O O Hf O O O Hf O Hf O Hf O O O Hf O Hf O Hf Hf O Hf O O O O O O O O O O O O Hf O O O O Hf Hf O O Hf O O O Hf Hf Hf O Hf O O Hf O O O O Ba O Rb Ba Ba O O O O Rb Ba Ba O Ba", "tags": "011011000100011110110110101111011001110111111100100100111010000011000100212111112222122221121212211111221112212111212121221212121222212221112211111111111111111", "positions_angstrom": [[5.265, 9.789, 6.378], [7.51, 5.792, 9.388], [3.936, 4.127, 13.566], [4.364, 3.748, 6.783], [8.642, 5.468, 10.536], [4.46, 3.027, 12.536], [2.082, 4.79, 7.434], [4.171, 7.804, 8.392], [0.012, 1.104, 7.105], [3.437, 9.876, 12.163], [4.382, 6.175, 8.111], [0.307, 8.926, 6.114], [2.952, 1.602, 7.588], [8.95, 1.579, 12.804], [9.202, 8.358, 11.476], [6.363, 5.862, 12.816], [5.092, 3.602, 11.091], [5.263, 8.869, 7.756], [7.745, 3.755, 12.938], [10.151, 10.369, 14.398], [6.665, 4.502, 8.904], [3.683, 8.449, 11.392], [1.79, 2.932, 9.33], [0.81, 10.486, 6.217], [10.07, 0.369, 12.904], [8.231, 9.89, 6.351], [1.235, 6.704, 12.214], [6.399, 7.064, 11.778], [3.118, 2.117, 12.133], [9.291, 9.906, 11.843], [0.596, 0.721, 8.603], [7.378, 5.04, 13.861], [9.845, 3.336, 11.28], [3.448, 6.298, 5.742], [4.139, 8.991, 5.452], [7.704, 8.001, 11.998], [2.552, 0.697, 11.705], [7.395, 2.506, 10.617], [2.056, 1.378, 8.921], [2.369, 7.554, 11.437], [9.398, 8.166, 9.915], [1.746, 6.41, 13.672], [6.421, 6.709, 10.2], [5.422, 1.972, 13.277], [10.09, 4.713, 10.474], [6.406, 8.261, 14.723], [1.498, 8.148, 5.323], [10.365, 4.466, 8.91], [8.425, 2.805, 11.868], [6.758, 9.815, 5.692], [2.825, 8.132, 7.533], [6.099, 3.244, 9.865], [8.307, 6.558, 8.203], [2.994, 7.885, 5.926], [4.101, 8.4, 9.866], [2.69, 0.519, 10.101], [0.436, 4.333, 17.268], [8.932, 0.849, 6.742], [10.366, 7.624, 12.309], [9.318, 9.075, 5.424], [3.603, 5.219, 7.003], [0.397, 2.699, 6.995], [4.455, 2.186, 7.39], [5.073, 0.924, 6.553], [6.444, 4.673, 15.138], [0.788, 5.471, 11.242], [5.297, 2.321, 8.789], [10.45, 8.149, 7.532], [1.056, 3.74, 8.103], [5.023, 7.891, 12.162], [9.045, 8.014, 8.361], [8.076, 9.159, 7.784], [2.08, 5.652, 24.618], [7.343, 7.312, 19.023], [9.075, 5.652, 24.614], [9.027, 8.534, 19.251], [7.266, 4.592, 19.056], [3.694, 5.814, 20.605], [7.212, 9.882, 18.899], [7.329, 0.655, 20.547], [9.068, 2.842, 24.674], [2.074, 0.401, 24.624], [0.326, 1.693, 24.252], [0.33, 0.44, 22.668], [9.067, 3.226, 19.411], [9.082, 9.531, 23.154], [9.08, 0.403, 24.625], [0.326, 3.166, 22.866], [3.827, 6.942, 24.25], [3.98, 2.094, 18.838], [5.665, 9.76, 21.054], [5.577, 8.091, 24.677], [7.317, 5.979, 20.567], [5.573, 0.401, 24.61], [6.722, 9.105, 16.412], [7.335, 0.434, 22.668], [2.078, 4.279, 23.146], [9.1, 4.57, 20.931], [2.083, 4.443, 20.973], [2.154, 1.774, 20.634], [5.598, 3.24, 19.506], [5.27, 8.107, 17.343], [9.073, 4.277, 23.148], [7.313, 5.688, 22.668], [0.321, 6.1, 20.433], [3.784, 0.548, 20.519], [0.303, 2.126, 19.068], [5.57, 4.281, 23.15], [2.08, 2.844, 24.675], [10.355, 7.161, 18.761], [2.077, 8.094, 24.676], [10.413, 10.014, 18.812], [2.033, 9.854, 21.023], [4.037, 9.799, 19.031], [7.332, 8.412, 22.865], [9.047, 1.773, 20.813], [5.573, 5.649, 24.628], [9.016, 9.761, 20.98], [3.815, 0.432, 22.663], [9.46, 3.557, 17.249], [5.578, 9.523, 23.147], [5.57, 2.842, 24.675], [2.149, 6.969, 20.308], [3.828, 8.408, 22.857], [5.348, 7.0, 20.508], [3.822, 1.692, 24.244], [2.216, 3.198, 19.226], [3.824, 3.156, 22.849], [7.331, 2.116, 18.94], [7.327, 6.941, 24.252], [0.33, 8.412, 22.855], [0.332, 5.689, 22.663], [7.32, 3.162, 22.855], [0.371, 0.578, 20.495], [0.33, 6.945, 24.246], [2.079, 9.53, 23.148], [3.832, 5.685, 22.666], [5.61, 8.602, 19.302], [5.58, 1.773, 20.842], [3.93, 4.596, 19.014], [7.323, 1.695, 24.246], [9.082, 8.092, 24.677], [0.398, 5.599, 16.327], [5.607, 4.511, 21.067], [9.05, 7.103, 20.878], [9.394, 0.865, 16.825], [8.604, 8.644, 16.907], [2.082, 8.435, 18.012], [10.271, 7.655, 15.06], [6.61, 10.32, 13.196], [1.033, 0.672, 12.254], [0.475, 4.65, 18.931], [8.67, 5.849, 14.273], [1.756, 3.391, 17.12], [1.09, 3.721, 13.948], [8.046, 5.85, 16.926], [4.355, 6.422, 14.632], [6.69, 0.478, 15.778], [5.12, 2.508, 15.781]]}, "structure_after_r2SCAN": {"cell_angstrom": [10.5, 10.5, 30.0], "elements": "Si Si O O O Si O Si Si O O Si O O Si O O O O O O Si O O Si Si Si Si O O O Si O O O O Si O Si O O O O O Si O O O Si O O Si O Si O O Si O O O Si O Si O O O O O Si O Si O O O O Hf O Hf O Hf O O Hf O Hf Hf O O Hf O O O Hf O Hf O Hf O O O Hf O Hf O Hf Hf O Hf O O O O O O O O O O O O Hf O O O O Hf Hf O O Hf O O O Hf Hf Hf O Hf O O Hf O O O O Ba O Rb Ba Ba O O O O Rb Ba Ba O Ba", "tags": "011011000100011110110110101111011001110111111100100100111010000011000100212111112222122221121212211111221112212111212121221212121222212221112211111111111111111", "positions_angstrom": [[5.265, 9.789, 6.378], [7.512, 5.792, 9.393], [3.964, 4.103, 13.586], [4.364, 3.748, 6.783], [8.638, 5.458, 10.535], [4.494, 3.009, 12.562], [2.082, 4.79, 7.434], [4.171, 7.804, 8.392], [0.012, 1.104, 7.105], [3.432, 9.866, 12.158], [4.382, 6.175, 8.111], [0.307, 8.926, 6.114], [2.952, 1.602, 7.588], [8.973, 1.552, 12.787], [9.213, 8.35, 11.473], [6.352, 5.841, 12.75], [5.106, 3.589, 11.098], [5.263, 8.869, 7.756], [7.762, 3.736, 12.917], [10.061, 10.214, 14.335], [6.665, 4.502, 8.904], [3.675, 8.433, 11.415], [1.798, 2.933, 9.319], [0.81, 10.486, 6.217], [10.07, 0.322, 12.88], [8.231, 9.89, 6.351], [1.208, 6.682, 12.276], [6.404, 7.077, 11.763], [3.159, 2.1, 12.138], [9.344, 9.914, 11.738], [0.596, 0.721, 8.603], [7.352, 5.029, 13.809], [9.852, 3.314, 11.255], [3.448, 6.298, 5.742], [4.139, 8.991, 5.452], [7.71, 8.016, 11.993], [2.564, 0.695, 11.722], [7.412, 2.491, 10.592], [2.056, 1.378, 8.921], [2.378, 7.522, 11.534], [9.407, 8.135, 9.909], [1.664, 6.361, 13.746], [6.433, 6.743, 10.174], [5.474, 1.945, 13.27], [10.089, 4.707, 10.483], [6.303, 8.255, 14.772], [1.498, 8.148, 5.323], [10.365, 4.466, 8.91], [8.439, 2.777, 11.856], [6.758, 9.815, 5.692], [2.825, 8.132, 7.533], [6.109, 3.239, 9.875], [8.307, 6.558, 8.203], [2.994, 7.885, 5.926], [4.034, 8.375, 9.864], [2.674, 0.526, 10.109], [0.018, 3.946, 17.312], [8.932, 0.849, 6.742], [10.345, 7.608, 12.333], [9.318, 9.075, 5.424], [3.603, 5.219, 7.003], [0.397, 2.699, 6.995], [4.455, 2.186, 7.39], [5.073, 0.924, 6.553], [6.412, 4.65, 15.068], [0.778, 5.478, 11.25], [5.297, 2.321, 8.789], [10.45, 8.149, 7.532], [1.056, 3.74, 8.103], [5.041, 7.908, 12.14], [9.045, 8.014, 8.361], [8.076, 9.159, 7.784], [1.623, 5.252, 24.667], [6.939, 6.979, 19.07], [8.619, 5.252, 24.664], [8.63, 8.184, 19.333], [6.806, 4.247, 19.071], [3.234, 5.426, 20.665], [6.79, 9.537, 18.887], [6.867, 0.277, 20.602], [8.612, 2.442, 24.723], [1.618, 0.001, 24.673], [-0.13, 1.293, 24.301], [-0.126, 0.04, 22.718], [8.567, 2.84, 19.458], [8.625, 9.131, 23.204], [8.624, 0.003, 24.675], [-0.131, 2.766, 22.915], [3.371, 6.542, 24.299], [3.523, 1.694, 18.932], [5.237, 9.349, 21.061], [5.12, 7.692, 24.726], [6.86, 5.615, 20.601], [5.116, 0.001, 24.66], [6.56, 9.009, 16.544], [6.878, 0.034, 22.717], [1.622, 3.879, 23.196], [8.651, 4.193, 20.951], [1.631, 4.042, 21.022], [1.703, 1.39, 20.694], [5.124, 2.848, 19.584], [5.023, 7.889, 17.238], [8.616, 3.877, 23.198], [6.857, 5.288, 22.717], [-0.14, 5.688, 20.507], [3.324, 0.135, 20.564], [-0.169, 1.757, 19.149], [5.114, 3.881, 23.2], [1.623, 2.444, 24.724], [9.879, 6.743, 18.814], [1.621, 7.694, 24.725], [10.071, 9.621, 18.906], [1.589, 9.47, 21.074], [3.57, 9.378, 19.062], [6.875, 8.012, 22.914], [8.565, 1.407, 20.866], [5.116, 5.25, 24.678], [8.558, 9.393, 21.029], [3.359, 0.032, 22.712], [9.011, 3.222, 17.303], [5.122, 9.123, 23.196], [5.113, 2.442, 24.724], [1.679, 6.572, 20.397], [3.372, 8.008, 22.907], [4.875, 6.605, 20.434], [3.366, 1.292, 24.293], [1.765, 2.805, 19.288], [3.368, 2.756, 22.899], [6.837, 1.752, 19.006], [6.87, 6.541, 24.301], [-0.126, 8.012, 22.904], [-0.125, 5.289, 22.712], [6.863, 2.762, 22.905], [-0.064, 0.212, 20.58], [-0.126, 6.545, 24.295], [1.622, 9.13, 23.198], [3.375, 5.285, 22.716], [5.183, 8.241, 19.283], [5.12, 1.385, 20.92], [3.452, 4.213, 19.054], [6.866, 1.295, 24.295], [8.626, 7.692, 24.727], [0.052, 5.205, 16.351], [5.151, 4.145, 21.111], [8.606, 6.73, 20.948], [9.472, 0.602, 16.865], [8.384, 8.391, 16.978], [1.654, 7.933, 18.109], [10.154, 7.476, 15.16], [6.699, 10.274, 13.316], [1.06, 0.672, 12.314], [0.104, 4.283, 18.95], [8.607, 5.874, 14.227], [1.241, 2.886, 17.145], [1.153, 3.645, 14.065], [7.842, 5.636, 17.028], [4.397, 6.464, 14.74], [6.711, 0.377, 15.859], [5.304, 2.462, 15.784]]}, "run_times": ["melt and quench of 2 cells with the learned potential PET-MAD, 64 runs (159 atoms): 1,761 to 6,635 s each on 4 vCPUs (AMD EPYC, Intel Xeon).", "r²SCAN relaxation, 123 runs (159 atoms): 126 to 4,817 s each on 16 vCPUs (AMD EPYC, Intel Xeon).", "HSE06 single point, 4 runs (159 atoms): 655 to 1,001 s each on 16 vCPUs (Intel Xeon)."]}